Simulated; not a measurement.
{"material": "amorphous SiO₂/largely crystalline HfO₂ with an oxide layer of 50% Be and 50% Mg", "family": "dipole layers between amorphous silica and largely crystalline hafnia", "design": {"dopant": "Mg", "codopant": "Be", "share": 50}, "added_cations_1e14_per_cm2": {"Be": 3.63, "Mg": 3.63}, "method": "Learned potentials made this structure. NEP89 quenched the two films, and PET-MAD relaxed them, and then, with every mass set to 25 u, melted the middle of the stack at 5000 K, held it at 3200 K for 4.5 ps, cooled it to 1400 K in 9 ps and then to 100 K, and relaxed it. r²SCAN at 500 eV (PAW, Γ point, dipole correction) then relaxed it for up to 12 steps, towards 0.12 eV/Å. Atoms tagged 0 stayed where the potentials put them, and those tagged 2 moved as one body. The undoped stacks' and crystalline oxides' values were calculated beforehand in the DFT code, with the same PAW files. A threshold shift is the vacuum step of a blank, which is the same stack with a layer of HfO₂, less this stack's.", "check_against_measurements": "This method missed its check: for six elements, differences between mean shifts were 0.32 V off, where 0.25 was allowed and predicting no change gives 0.44. That supports a large change's direction, and not its size. The other quantities are unchecked. No measured shift was compared for Be.", "limits": "There is no silicon channel, gate metal or fixed charge, and the layer was put at the interface by hand. The potentials have no explicit long-range electrostatics. PET-MAD's energies favour large dipoles more than r²SCAN's do, so it probably exaggerates differences between layers. The slab's free faces can set its gap. The melt's height is fixed by an assumed volume for each oxide, which the added thickness mostly repeats.", "note": "This is one small glass. Its step scatters from glass to glass by 0.6 to 1.2 V, depending on the layer, so only the mean of many is a prediction. A state's shares are as the DFT code divides it among the atoms, and another division would give other shares.", "zero_of_the_shifts": "The blank only adds HfO₂ to HfO₂, which should shift nothing, yet its vacuum step lies 0.26 ± 0.05 V from that of the stack with no layer, for an unknown cause. So the zero of these shifts is unsure by about that much, and those from the blank were mostly more negative than the measured ones. This layer's mean shift is negative from the blank and positive from the stack with no layer, so the calculation doesn't show which way it moves a threshold.", "threshold_shift_of_all_cells_V": {"mean": -0.134, "standard_error": 0.073, "cells": 125, "mean_from_the_stack_with_no_layer": 0.137}, "r2SCAN": {"vacuum_step_hafnia_less_silica_eV": -1.011, "slab_gap_eV": 4.137, "highest_filled_state_shares": {"O": 0.94, "Si": 0.0, "Hf": 0.06, "Mg": 0.0, "Be": 0.0}, "lowest_empty_state_shares": {"O": 0.42, "Si": 0.0, "Hf": 0.58, "Mg": 0.0, "Be": 0.0}, "threshold_shift_V": -0.328, "largest_force_left_eV_per_angstrom": 0.079, "dopants": {"Be": {"effective_coordination_number": 3.2, "oxygen_bond_angstrom": 1.609, "share_of_its_oxygens_on_Si": 0.29, "share_of_its_oxygens_on_Hf": 0.86}, "Mg": {"effective_coordination_number": 3.89, "oxygen_bond_angstrom": 2.009, "share_of_its_oxygens_on_Si": 0.73, "share_of_its_oxygens_on_Hf": 0.33}}, "Si_O_Si_bridges": 39, "oxygens_on_one_Si": 19, "O_O_bonds": 0}, "structure_from_the_learned_potentials": {"cell_angstrom": [10.5, 10.5, 28.0], "elements": "O Si O O O O Si O O O Si O O O Si O O Si O Si O Si O O O Si O Si Si O Si Si O O O O Si O O O O O Si O O O O O Si Si Si Si O O O O O O O O Si O O Si Si Si O O Si O Si O Hf O O O Hf Hf Hf O O O Hf Hf O O O Hf Hf O O Hf O O O O Hf O O Hf Hf Hf O O O O O O Hf O Hf O O O O O Hf O Hf Hf O Hf O Hf O O O O O O Hf O Hf O O O O O Hf Hf O O O O Mg Mg Be Be O O Be Mg O O O O Be Mg O O", "tags": "1010111101100101101110101000101111011100001000010010101001000001011011002222222111221221121211111221122211222111212121212121212122112212121112111111111111111111", "positions_angstrom": [[7.602, 0.932, 14.279], [9.276, 6.598, 8.9], [1.556, 10.371, 10.718], [2.996, 5.014, 5.183], [7.211, 1.381, 11.616], [10.42, 9.18, 12.184], [8.507, 4.681, 14.284], [10.208, 1.042, 12.767], [1.563, 6.036, 6.914], [9.11, 6.552, 10.517], [0.072, 0.338, 11.337], [9.256, 2.443, 7.468], [2.486, 1.594, 8.908], [7.792, 6.199, 14.004], [8.118, 1.306, 7.357], [9.231, 0.19, 10.347], [5.377, 5.305, 10.032], [5.619, 5.34, 8.454], [4.131, 9.521, 11.446], [2.837, 9.336, 10.437], [9.416, 3.971, 13.163], [3.418, 9.474, 7.437], [4.935, 2.9, 10.95], [8.483, 7.932, 8.382], [6.113, 9.844, 12.898], [4.455, 5.193, 5.886], [5.246, 6.572, 5.524], [1.819, 4.564, 6.251], [7.267, 7.206, 15.224], [4.248, 5.209, 7.544], [5.706, 9.07, 11.47], [1.532, 2.66, 9.72], [1.454, 4.53, 13.94], [0.95, 0.289, 17.046], [0.328, 7.123, 8.847], [4.208, 4.548, 12.492], [0.238, 0.9, 15.756], [2.446, 3.715, 10.57], [0.644, 3.569, 8.755], [4.739, 2.2, 7.6], [10.146, 8.079, 6.472], [4.772, 8.794, 6.861], [0.588, 9.247, 13.707], [6.522, 4.073, 7.935], [7.016, 1.912, 6.323], [3.622, 9.763, 9.04], [6.17, 6.789, 7.982], [6.647, 9.748, 10.308], [5.922, 2.996, 6.844], [5.887, 7.631, 6.609], [7.622, 0.554, 10.243], [8.675, 8.676, 6.956], [0.681, 7.669, 14.13], [8.685, 10.321, 7.005], [0.533, 2.091, 10.871], [0.257, 4.085, 6.148], [2.465, 3.141, 6.772], [0.282, 4.183, 17.433], [2.119, 8.528, 7.29], [7.323, 1.287, 8.771], [10.026, 3.853, 7.601], [3.101, 0.407, 6.704], [5.366, 3.873, 5.584], [5.564, 4.388, 11.379], [0.922, 7.451, 7.353], [6.518, 0.943, 13.032], [5.114, 1.566, 13.496], [9.201, 5.213, 8.001], [3.525, 3.251, 11.679], [6.961, 4.614, 12.006], [3.167, 1.871, 7.452], [7.318, 8.254, 6.118], [9.816, 2.412, 21.287], [8.461, 9.416, 22.748], [3.21, 5.912, 22.758], [8.461, 5.911, 22.749], [9.829, 5.911, 21.28], [7.159, 4.159, 22.387], [9.828, 9.413, 21.279], [1.815, 9.414, 19.383], [2.42, 5.892, 18.505], [0.335, 7.031, 16.983], [1.914, 7.661, 22.388], [7.166, 7.662, 22.379], [9.575, 5.188, 15.45], [8.402, 0.676, 20.797], [6.011, 2.414, 22.816], [0.557, 2.833, 13.022], [8.434, 8.926, 17.647], [3.152, 4.154, 20.806], [10.489, 2.344, 19.128], [1.906, 0.664, 22.395], [1.182, 1.766, 14.754], [2.936, 5.77, 15.752], [4.986, 5.914, 19.18], [5.121, 4.395, 17.182], [4.1, 6.349, 17.305], [0.758, 2.412, 22.817], [5.681, 4.159, 21.003], [6.279, 4.351, 18.818], [1.421, 4.229, 19.063], [4.576, 5.912, 21.285], [0.433, 4.159, 21.004], [6.021, 5.917, 22.807], [2.69, 2.334, 12.71], [3.563, 2.607, 15.518], [3.165, 7.664, 20.803], [5.68, 0.666, 21.003], [4.564, 2.413, 21.294], [6.932, 8.63, 18.743], [3.305, 0.997, 14.323], [5.165, 2.676, 19.23], [6.022, 9.41, 22.809], [8.194, 7.127, 16.574], [5.691, 7.664, 20.991], [7.624, 5.997, 18.872], [7.159, 0.665, 22.386], [8.177, 0.009, 16.538], [4.576, 9.414, 21.287], [4.277, 2.301, 17.41], [3.202, 2.415, 22.776], [1.248, 7.671, 18.727], [8.403, 4.153, 20.798], [1.685, 0.768, 18.861], [0.769, 5.915, 22.811], [10.374, 5.935, 19.257], [3.21, 9.415, 22.759], [6.064, 7.562, 11.734], [0.432, 0.666, 21.004], [3.151, 0.676, 20.808], [0.977, 6.061, 15.221], [10.077, 10.064, 14.878], [1.908, 4.159, 22.394], [8.453, 2.414, 22.766], [2.007, 9.979, 13.775], [0.443, 7.663, 20.994], [3.485, 0.44, 17.846], [8.416, 7.664, 20.794], [7.633, 2.114, 16.07], [9.218, 5.553, 17.58], [8.187, 3.635, 17.705], [0.768, 9.409, 22.81], [3.27, 8.182, 17.42], [9.87, 8.908, 18.969], [3.372, 4.295, 14.476], [0.398, 7.655, 10.897], [3.615, 9.657, 16.951], [9.844, 2.892, 17.745], [6.012, 1.601, 16.879], [2.524, 2.702, 18.514], [7.266, 7.386, 19.574], [5.455, 8.964, 14.622], [7.494, 8.736, 14.745], [9.697, 2.025, 16.344], [2.24, 7.88, 10.577], [4.136, 10.044, 15.495], [8.288, 10.095, 14.977], [7.579, 6.418, 11.801], [7.403, 3.725, 14.927], [5.679, 7.147, 15.607]]}, "structure_after_r2SCAN": {"cell_angstrom": [10.5, 10.5, 28.0], "elements": "O Si O O O O Si O O O Si O O O Si O O Si O Si O Si O O O Si O Si Si O Si Si O O O O Si O O O O O Si O O O O O Si Si Si Si O O O O O O O O Si O O Si Si Si O O Si O Si O Hf O O O Hf Hf Hf O O O Hf Hf O O O Hf Hf O O Hf O O O O Hf O O Hf Hf Hf O O O O O O Hf O Hf O O O O O Hf O Hf Hf O Hf O Hf O O O O O O Hf O Hf O O O O O Hf Hf O O O O Mg Mg Be Be O O Be Mg O O O O Be Mg O O", "tags": "1010111101100101101110101000101111011100001000010010101001000001011011002222222111221221121211111221122211222111212121212121212122112212121112111111111111111111", "positions_angstrom": [[7.978, 0.734, 14.096], [9.276, 6.598, 8.9], [1.636, 10.259, 10.663], [2.996, 5.014, 5.183], [7.41, 1.332, 11.511], [10.55, 8.996, 12.076], [8.979, 4.486, 14.067], [10.38, 0.864, 12.715], [1.563, 6.036, 6.914], [9.14, 6.498, 10.505], [0.146, 0.15, 11.274], [9.256, 2.443, 7.468], [2.486, 1.594, 8.908], [8.225, 5.989, 13.826], [8.118, 1.306, 7.357], [9.322, 0.042, 10.253], [5.429, 5.336, 10.036], [5.619, 5.34, 8.454], [4.259, 9.443, 11.4], [2.921, 9.242, 10.434], [9.844, 3.872, 12.869], [3.418, 9.474, 7.437], [5.061, 2.824, 10.643], [8.483, 7.932, 8.382], [6.3, 9.837, 12.792], [4.455, 5.193, 5.886], [5.246, 6.572, 5.524], [1.819, 4.564, 6.251], [7.767, 7.015, 15.061], [4.248, 5.209, 7.544], [5.833, 9.021, 11.434], [1.531, 2.64, 9.699], [1.901, 4.171, 13.794], [1.478, -0.065, 16.798], [0.328, 7.123, 8.847], [4.41, 4.3, 12.369], [0.718, 0.551, 15.536], [2.468, 3.646, 10.598], [0.644, 3.569, 8.755], [4.739, 2.2, 7.6], [10.146, 8.079, 6.472], [4.772, 8.794, 6.861], [0.924, 8.947, 13.495], [6.522, 4.073, 7.935], [7.016, 1.912, 6.323], [3.622, 9.763, 9.04], [6.17, 6.789, 7.982], [6.755, 9.639, 10.234], [5.922, 2.996, 6.844], [5.887, 7.631, 6.609], [7.727, 0.464, 10.169], [8.675, 8.676, 6.956], [1.052, 7.335, 13.772], [8.685, 10.321, 7.005], [0.573, 1.964, 10.796], [0.257, 4.085, 6.148], [2.465, 3.141, 6.772], [0.868, 3.902, 17.12], [2.119, 8.528, 7.29], [7.323, 1.287, 8.771], [10.026, 3.853, 7.601], [3.101, 0.407, 6.704], [5.366, 3.873, 5.584], [5.71, 4.248, 11.236], [0.922, 7.451, 7.353], [6.808, 0.889, 12.955], [5.447, 1.603, 13.38], [9.201, 5.213, 8.001], [3.696, 3.061, 11.491], [7.118, 4.474, 11.835], [3.167, 1.871, 7.452], [7.318, 8.254, 6.118], [10.58, 2.121, 20.979], [9.225, 9.124, 22.439], [3.975, 5.62, 22.449], [9.225, 5.62, 22.441], [10.593, 5.619, 20.972], [7.924, 3.868, 22.078], [10.593, 9.122, 20.97], [2.51, 9.12, 19.159], [3.061, 5.579, 18.215], [0.924, 6.759, 16.693], [2.678, 7.37, 22.079], [7.93, 7.371, 22.07], [10.074, 4.963, 15.208], [9.167, 0.384, 20.489], [6.775, 2.122, 22.507], [0.895, 2.582, 12.857], [9.123, 8.732, 17.399], [3.917, 3.863, 20.498], [11.099, 2.064, 18.821], [2.67, 0.372, 22.086], [1.64, 1.412, 14.519], [3.469, 5.523, 15.459], [5.653, 5.655, 18.854], [5.664, 4.091, 16.872], [4.706, 6.044, 17.004], [1.523, 2.121, 22.508], [6.446, 3.868, 20.694], [6.893, 4.064, 18.492], [2.038, 3.937, 18.734], [5.341, 5.621, 20.976], [1.197, 3.868, 20.696], [6.785, 5.626, 22.499], [2.985, 1.959, 12.416], [3.91, 2.248, 15.355], [3.929, 7.373, 20.495], [6.445, 0.375, 20.694], [5.329, 2.122, 20.986], [7.653, 8.392, 18.508], [3.675, 0.693, 14.068], [5.844, 2.381, 18.912], [6.786, 9.119, 22.5], [8.795, 6.958, 16.319], [6.456, 7.372, 20.682], [8.265, 5.729, 18.605], [7.924, 0.373, 22.078], [8.659, -0.222, 16.316], [5.34, 9.122, 20.978], [4.83, 1.988, 17.145], [3.966, 2.124, 22.467], [1.949, 7.415, 18.412], [9.168, 3.862, 20.49], [2.292, 0.447, 18.59], [1.534, 5.624, 22.503], [11.042, 5.652, 18.952], [3.974, 9.124, 22.45], [6.165, 7.545, 11.959], [1.197, 0.375, 20.695], [3.916, 0.384, 20.5], [1.501, 5.792, 14.942], [10.498, 9.723, 14.717], [2.672, 3.868, 22.085], [9.217, 2.122, 22.458], [2.345, 9.662, 13.489], [1.208, 7.371, 20.686], [4.046, 0.119, 17.523], [9.18, 7.373, 20.485], [8.161, 1.885, 15.882], [9.833, 5.321, 17.323], [8.746, 3.374, 17.437], [1.533, 9.118, 22.502], [3.764, 7.875, 17.136], [10.586, 8.676, 18.699], [3.833, 3.937, 14.336], [0.54, 7.428, 10.893], [4.113, 9.34, 16.625], [10.45, 2.615, 17.456], [6.508, 1.273, 16.523], [3.142, 2.377, 18.319], [7.966, 7.124, 19.31], [5.783, 8.502, 14.211], [7.852, 8.514, 14.467], [10.233, 1.726, 16.11], [2.377, 7.764, 10.556], [4.533, 9.672, 15.139], [8.603, 9.877, 14.763], [7.666, 6.311, 11.809], [7.921, 3.481, 14.703], [6.196, 6.849, 15.49]]}, "run_times": ["melt and quench of 2 cells with the learned potential PET-MAD, 64 runs (160 atoms): 2,148 to 7,943 s each on 4 vCPUs (AMD EPYC, Intel Xeon).", "r²SCAN relaxation, 126 runs (160 atoms): 101 to 791 s each on 16 vCPUs (AMD EPYC, Intel Xeon).", "HSE06 single point, 4 runs (160 atoms): 426 to 880 s each on 16 vCPUs (AMD EPYC, Intel Xeon)."]}